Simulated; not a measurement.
{"formula": "Y2Ru2Si2C", "space_group": "C2/m", "property": "electric field gradients and quadrupole couplings", "method": {"name": "r²SCAN", "program": "dft", "known_error": "In our tests on 74 crystals, 83 quadrupole couplings of various elements lay typically 10% from the measured ones, and within 25% four times in five, though small ones can be far off."}, "notes": ["The gradients are for atoms at rest. Vzz is the tensor's principal value of largest size. A coupling is the size of eQVzz/h, for the isotope's tabulated quadrupole moment Q (Stone, IAEA, INDC(NDS)-0833, 2021)."], "caution": "Some of these results are doubtful; see the notes after them.", "structure": {"cell": {"a": 10.899, "b": 4.033, "c": 6.868, "beta": 128.9}, "sites": [["Y", "4i", 0.4371, 0, 0.1711], ["Ru", "4i", 0.2048, 0, 0.3085], ["Si", "4i", 0.1545, 0, 0.6058], ["C", "2a", 0, 0, 0]], "relaxed_in": "r²SCAN", "starting_structure": "a calculated one, made by putting other elements into a structure from the Materials Project or the Crystallography Open Database and relaxing it with the learned potential PET-OMat"}, "values": {"sites": {"Y": {"Vzz_1e21_V_per_m2": -1.81, "asymmetry": 0.94}, "Ru": {"Vzz_1e21_V_per_m2": -2.9, "asymmetry": 0.78, "Vzz_axis": "towards a neighbouring C", "isotope": "101Ru", "quadrupole_coupling_size_MHz": 32.3, "highest_NQR_line_MHz": 8.84}, "Si": {"Vzz_1e21_V_per_m2": 3.54, "asymmetry": 0.73}, "C": {"Vzz_1e21_V_per_m2": -3.25, "asymmetry": 0.41}}}, "ground_state": {"method": "r²SCAN", "program": "dft", "energy_above_hull_meV_per_atom": 0, "magnetic_order": "none"}, "notes_on_the_results": {"notes": ["By Löwdin's projections, Ru's d orbitals hold 7.33 electrons, and dxy + dx²−y² − (dxz + dyz)/2 − dz² is +0.27, with z along the axis of Vzz. These counts move charge from anions to cations, so they compare only between sites with like neighbours, and to about 0.03 electron. A positive imbalance makes Vzz more positive, but uneven p orbitals, which aren't counted, often outweigh it.", "At Y, Si and C, a coarser mesh of k-points may change the gradient by up to a quarter, or by 0.04 × 10²¹ V/m² where it is small.", "Where the asymmetry is near 1, Vzz's sign and axis say little."]}, "run_times": {"this_property": ["r²SCAN single point with electric field gradients, 2 runs (7 atoms): 16 s (1,792 k-points) and 27 s (3,200 k-points) on 16 vCPUs (AMD EPYC).", "r²SCAN single point (7 atoms, 720 k-points): 29 s on 4 vCPUs (AMD EPYC).", "Together these used 13 vCPU-minutes."]}}